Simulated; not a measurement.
{"reaction": "ScPhCl2 → ScCl2 + Ph", "what": "Loss of Ph from dichloro(phenyl)scandium as a radical, in the gas", "ligands": {"Ph": "phenyl"}, "about": "Each species is calculated as one uncharged molecule in vacuum, in its lowest form found, whatever its form in a real solid, liquid or vapour. Molecules are chosen to fill series, and some have never been made.", "series": ["Loss of Ph from MPhCl2 as a radical, in the gas", "Loss of X from ScCl2X as a radical, in the gas", "Loss of Ph from ScPhZ2 as a radical, in the gas"], "method": {"program": "The DFT code, in Gaussian basis sets, with all electrons and scalar relativity (X2C).", "structures": "Shapes, conformers and spins were searched with the learned potential OrbMol-v2. The lowest few of each spin were then relaxed in PBE0-D3(BJ), which also gave the harmonic vibrations. That used x2c-TZVPPall on C and H, and the energies' basis on other atoms.", "energies": "Single points on those structures, each with a search for lower electronic states, in x2c-TZVPPall (quadruple zeta from K on) with added diffuse functions, and with no counterpoise correction. Open shells are unrestricted, and so is a singlet where that lowers it. Each species has the spin that is lowest in ωB97M-V, which is the main method. ωB97M(2) is a double hybrid. Its second-order term can fail badly for a partly filled d shell, above all in the first row.", "CCSD(T)": "On restricted Hartree–Fock orbitals, in x2c-TZVPPall, plus MP2's change on going to x2c-QZVPPall with added diffuse functions. Hf to Hg instead have cc-pwCVTZ-PP and cc-pwCVQZ-PP, with core potentials. The valence is correlated, with any shells just under it, and the rest is frozen. It isn't extrapolated to a complete basis.", "thermal_terms": "An ideal gas at 1 bar, of rigid rotors with PBE0-D3(BJ)'s unscaled harmonic vibrations. The entropy of modes under about 100 cm⁻¹ is damped by Grimme's formula. Only one conformer counts, so entropies and free energies of floppy molecules are rough. All the methods share these terms, and the spin–orbit shift.", "charges_and_bond_orders": "Intrinsic charges and spin populations come from the DFT code's own form of intrinsic atomic orbitals, and bond orders are Wiberg–Mayer indices in similar orbitals.", "spin_orbit_coupling": "Only degenerate radicals' first-order lowering is counted, from their PBE0 orbitals, or for a free atom from the DFT code's built-in PBE atom."}, "check_against_measurements": "This reaction counts as unchecked, as the check had too few cases like it. On 30 measured transition metals' bond enthalpies (nearly all to F, Cl or methyl, and none of them to Zr or Hf), ωB97M-V is off by a mean of 18 kJ/mol (4.8%), and passes the marks that were set beforehand.", "check_of_the_search": "Of 139 random reactions that were searched again, with 2.5 times the effort and other random starts, 0 of 263 species and 2 of 32 saddles came out over 4 kJ/mol lower. The largest fall in a barrier was 41 kJ/mol (13%). The reaction enthalpies moved by a mean of 0.1 kJ/mol (0.04%). That leaves out 1 whose repeat hadn't ended.", "products_less_reactants": {"enthalpy_at_298_K_kJ_per_mol": {"ωB97M-V": 328.1, "PBE0-D3(BJ)": 322.1, "r²SCAN-D4": 316.9, "ωB97M(2)": 337.8, "CCSD(T)": 347.2}, "agreement": "The 5 values agree on its sign. They span 30 kJ/mol, or 9% of ωB97M-V's.", "its_parts_kJ_per_mol": {"ωB97M-V electronic energy": 334.2, "spin–orbit shift": 0.0, "PBE0-D3(BJ) zero-point energy": -5.2, "heating to 298 K": -0.9}, "PBE0-D3(BJ)_entropy_at_298_K_J_per_mol_K": 156, "ωB97M-V_Gibbs_energy_at_1_bar_kJ_per_mol": {"298 K": 282, "500 K": 248, "700 K": 214}, "D3(BJ)_dispersion's_part_of_PBE0's_value_kJ_per_mol": 12.2}, "the_broken_bond_in_PBE0-D3(BJ)": {"ligand": "Ph", "distances_Å": {"Sc–C": 2.095}, "bond_order": 0.76, "relaxed_force_constant_N_per_m": 221, "ligand's_intrinsic_charge_e": -0.33, "ligand's_Bader_charge_e": -0.54, "electronic_energy_to_part_the_unrelaxed_fragments_kJ_per_mol": 349, "their_relaxation_afterwards_kJ_per_mol": {"the rest": -2, "the ligand": -19}}, "ceilings_on_the_rate": {"method": "A rough ceiling, as no path was searched: the equilibrium constant, times the rate at which the two products would rejoin if every collision of hard spheres 5 Å across did so, and at most kT/h. A barrier to rejoining, a change of spin or the need to line up makes the real rate lower, perhaps by powers of ten. It's the forward rate alone, in the high-pressure limit, so a small molecule at a reactor's pressure can be far slower, and a surface far faster. The rates aren't checked against measurements, and an error of 10 kJ/mol changes one 8-fold at 300 °C. The methods share their entropies, whose error can be tenfold too, and isn't in the spread.", "200 °C": {"log10_of_the_rate_per_s": {"ωB97M-V": -18.1, "PBE0-D3(BJ)": -17.4, "r²SCAN-D4": -16.9, "ωB97M(2)": -19.2, "CCSD(T)": -20.2}, "spread_across_methods_in_powers_of_ten": 3.3, "in_ωB97M-V": {"set_by": "the products' parting", "ΔH_kJ_per_mol": 326, "log10_of_the_prefactor_of_exp(−ΔH/RT)_per_s": 17.9}}, "300 °C": {"log10_of_the_rate_per_s": {"ωB97M-V": -11.7, "PBE0-D3(BJ)": -11.2, "r²SCAN-D4": -10.7, "ωB97M(2)": -12.6, "CCSD(T)": -13.5}, "spread_across_methods_in_powers_of_ten": 2.8, "in_ωB97M-V": {"set_by": "the products' parting", "ΔH_kJ_per_mol": 324, "log10_of_the_prefactor_of_exp(−ΔH/RT)_per_s": 17.8}}, "400 °C": {"log10_of_the_rate_per_s": {"ωB97M-V": -7.3, "PBE0-D3(BJ)": -6.8, "r²SCAN-D4": -6.4, "ωB97M(2)": -8.0, "CCSD(T)": -8.8}, "spread_across_methods_in_powers_of_ten": 2.3, "in_ωB97M-V": {"set_by": "the products' parting", "ΔH_kJ_per_mol": 323, "log10_of_the_prefactor_of_exp(−ΔH/RT)_per_s": 17.8}}}, "species": [{"species": "ScPhCl2", "name": "dichloro(phenyl)scandium", "formula": "C6H5Cl2Sc", "spin": "singlet", "starts_relaxed": {"by the learned potential": 24, "by DFT, until clearly higher": 2}, "in_PBE0-D3(BJ)": {"bonds_to_the_centre": [{"ligand": "Ph", "count": 1, "distances_Å": {"Sc–C": 2.095}, "bond_order": 0.76, "relaxed_force_constant_N_per_m": 221, "ligand's_intrinsic_charge_e": -0.33}, {"ligand": "Cl", "count": 2, "distances_Å": {"Sc–Cl": 2.295}, "bond_order": 0.88, "relaxed_force_constant_N_per_m": 200, "ligand's_intrinsic_charge_e": -0.48}], "angles_degrees": {"C–Sc–Cl": [118], "Cl–Sc–Cl": [124]}, "centre's_charge_e": {"intrinsic": 1.29, "Bader": 1.95}, "dipole_moment_D": 3.91, "highest_filled_level_eV": -7.83, "orbital_gap_eV": 5.5, "zero_point_energy_kJ_per_mol": 241.0, "entropy_at_298_K_J_per_mol_K": 432, "strongest_harmonic_infrared_bands_[cm⁻¹,km/mol]": [[191, 32], [409, 172], [474, 179], [697, 65], [2892, 50]], "atoms_Å": "Sc 0.000 0.000 0.000; C 0.419 -0.800 -2.299; C 0.679 -1.224 -3.599; C 0.551 -2.570 -3.880; C 0.172 -3.463 -2.879; C -0.080 -3.016 -1.594; C 0.039 -1.663 -1.273; H 0.532 0.294 -2.137; H 0.972 -0.520 -4.369; H 0.747 -2.933 -4.882; H 0.076 -4.517 -3.114; H -0.373 -3.730 -0.833; Cl 1.864 0.409 1.274; Cl -1.993 1.114 0.241"}}, {"species": "ScCl2", "name": "scandium dichloride", "formula": "Cl2Sc", "spin": "doublet", "⟨S²⟩_in_ωB97M-V": 0.751, "starts_relaxed": {"by the learned potential": 8, "by DFT, until clearly higher": 3}, "in_PBE0-D3(BJ)": {"bonds_to_the_centre": [{"ligand": "Cl", "count": 2, "distances_Å": {"Sc–Cl": 2.284}, "bond_order": 0.89, "relaxed_force_constant_N_per_m": 189, "ligand's_intrinsic_charge_e": -0.49}], "angles_degrees": {"Cl–Sc–Cl": [135]}, "centre's_charge_e": {"intrinsic": 0.98, "Bader": 1.46}, "centre's_intrinsic_spin_population": 1.03, "dipole_moment_D": 3.52, "highest_filled_level_eV": -5.46, "orbital_gap_eV": 2.85, "zero_point_energy_kJ_per_mol": 5.2, "entropy_at_298_K_J_per_mol_K": 300, "strongest_harmonic_infrared_bands_[cm⁻¹,km/mol]": [[350, 75], [462, 177]], "atoms_Å": "Sc 0.000 0.000 0.000; Cl 2.242 -0.283 -0.335; Cl -1.872 -0.150 -1.300"}}, {"species": "Ph", "name": "phenyl radical", "formula": "C6H5", "smiles": "[c]1ccccc1", "spin": "doublet", "⟨S²⟩_in_ωB97M-V": 0.759}], "run_times": ["search over shapes, conformers and spins, with the learned potential OrbMol-v2, 3 runs (3 to 14 atoms): 13 to 76 s each on 4 vCPUs (AMD EPYC).", "PBE0-D3(BJ) relaxations and vibrations, in the DFT code (14 atoms): 232 s on 8 vCPUs (AMD EPYC).", "single points in four functionals, with PBE0's charges and bond orders, in the DFT code (14 atoms): 130 s on 8 vCPUs (AMD EPYC).", "PBE0-D3(BJ) relaxations and vibrations, in the DFT code, 2 runs (3 to 11 atoms): 28 to 293 s each on 4 vCPUs (AMD EPYC).", "single points in four functionals, with PBE0's charges and bond orders, in the DFT code, 2 runs (3 to 11 atoms): 41 to 111 s each on 4 vCPUs (AMD EPYC).", "CCSD(T) in a triple-zeta basis, and MP2 in a quadruple-zeta one, in the DFT code, 2 runs (11 to 14 atoms): 76 to 336 s each on 16 vCPUs (AMD EPYC).", "CCSD(T) in a triple-zeta basis, and MP2 in a quadruple-zeta one, in the DFT code (3 atoms): 61 s on 4 vCPUs (AMD EPYC).", "PBE0-D3(BJ) single points of the two unrelaxed fragments, in the DFT code (3 atoms): 12 s on 4 vCPUs (AMD EPYC)."]}